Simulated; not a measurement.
{"formula": "RbMnF3", "space_group": "Pm-3m", "property": "relaxed structure and ground state", "method": {"name": "revPBE", "program": "dft", "in_general": "The crystal is relaxed with density functional theory in a plane-wave PAW code, using revPBE, a GGA functional, with spin. DFT starts from a learned potential's guess (PET-MAD or PET-OMat) where that lies near the starting structure, and from the starting structure too where the guess goes far. A few collinear magnetic orders are tried wherever a moment survives, and the relaxation keeps the starting symmetry unless such an order lowers it. All this is at 0 K, for perfectly ordered crystals, without zero-point energy, spin–orbit coupling, a Hubbard U or long-range dispersion forces."}, "structure": {"cell": {"a": 4.37}, "sites": [["Rb", "1a", 0, 0, 0], ["Mn", "1b", 0.5, 0.5, 0.5], ["F", "3c", 0, 0.5, 0.5]], "relaxed_in": "revPBE", "starting_structure": "a calculated one from the Materials Project", "before_relaxation": {"space_group": "Pm-3m", "cell": {"a": 4.232}, "sites": [["Rb", "1a", 0, 0, 0], ["Mn", "1b", 0.5, 0.5, 0.5], ["F", "3c", 0, 0.5, 0.5]]}}, "values": {"volume_Å3_per_atom": 16.7, "density_g_per_cm3": 3.93, "formation_energy_eV_per_atom": -2.491, "band_gap_eV": 3.12, "least_direct_gap_eV": 3.23, "magnetic_order": "antiferromagnetic", "net_spin_moment_μB_per_formula_unit": 0.0, "largest_atomic_spin_moment_μB": 4.23}, "notes_on_the_results": {"notes": ["Relaxed RbMnF₃: space group Pm-3m, 5 atoms in the primitive cell, 16.70 Å³ per atom, 3.93 g/cm³", "Neighbours: Rb has 12 F at 3.09 Å [RbF₁₂ cuboctahedron]. Mn has 6 F at 2.19 Å [MnF₆ octahedron]. F has 2 Mn at 2.19 Å (180° apart) and 4 Rb at 3.09 Å. The shortest Rb–Mn distance is 3.78 Å.", "Formation energy: −2.491 eV per atom, from bcc Rb (space group Im-3m), α-Mn (space group I-43m, taken as ferrimagnetic, unlike the real metal) and F₂ molecules.", "Magnetism: antiferromagnetic, with no net moment. Spins are opposed in all of the Mn–Mn pairs at 4.37 Å and in none at 6.18 Å. The spins form alternating (111) layers, 2.5 Å apart. The pairs that F bridges at over 140° are Mn–F–Mn at 4.37 Å (180°), all opposed. The moments within atomic spheres, whose radii are about 0.4 of each atom's shortest bond and so grow with it, are Mn ±4.23 μB.", "This is the lowest state found from four collinear starts. On the structure relaxed from parallel spins, rougher runs with fewer k-points give the states these energies in meV per Mn, by the share of Mn–Mn pairs that are opposed: this order (all at 4.37 Å), −47; 2/3 at 4.37 Å, −33; 1/3 at 4.37 Å, −17.2; parallel, 0. With the full k-points, and relaxed only where that promised a gain, this state lies 47 meV per Mn below parallel spins. This order promised next to none, so its structure is the one to which the parallel start relaxed.", "Band gap (revPBE): 3.12 eV, indirect. The least direct gap is 3.23 eV. That is in the zone of the magnetic cell, which is twice as large as the crystal's primitive cell and folds its bands."]}, "run_times": {"this_calculation": ["revPBE single point, 9 runs (spin-polarised): from 1 s (5 atoms, 5×5×5 k-mesh, light settings) to 4 s (10 atoms, 54 k-points, light settings) on 4 vCPUs (AMD EPYC), summing to 23 s.", "revPBE relaxation (5 atoms, 108 k-points, spin-polarised, 5 steps): 6 s on 4 vCPUs (AMD EPYC).", "revPBE single point with band energies, 2 runs (10 atoms, 6×6×6 k-mesh, spin-polarised): 6 s (bands at 32 k-points) and 12 s (bands at 12 k-points) on 4 vCPUs.", "Together these used 3.1 vCPU-minutes."]}}